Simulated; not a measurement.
{"formula": "Zr(AsO4)F", "space_group": "C2/m", "property": "infrared spectrum", "method": {"name": "r²SCAN, from the harmonic vibrations at Γ and the Born charges", "program": "dft", "known_error": "In our tests of r²SCAN on 200 measured infrared and Raman lines of 41 crystals, half of the frequencies were within 1.6% and nine in ten within 7%, soft ones worst, but no intensity was compared with a measurement."}, "notes": ["By symmetry, the optical modes are 13Ag + 8Bg, seen in Raman spectra alone; and 7Au + 11Bu, seen in infrared spectra alone.", "Only a few kinds of bond are examined in naming a mode's motion, so it may also stretch others.", "The lines are at their harmonic, transverse frequencies. Stability away from Γ wasn't calculated. Intensities are areas, averaged over directions and for a mole of the formula as it's written. A relative one has the largest as 100, and is null where symmetry forbids the line. Brackets give the direction of the field that is absorbed. Only the main shares of the kinetic energy are given.", "The remaining notes are on the crystal's structure and ground state.", "The gap in r²SCAN is typically 20 to 30% too narrow, by our tests."], "values": {"infrared_active_lines": 18, "strongest_line_cm-1": 735, "its_intensity_km_per_mol": 1202, "total_intensity_km_per_mol": 6225, "highest_polar_longitudinal_frequency_cm-1": 1046, "lines": [{"frequency_cm-1": 89, "symmetry": "Au (∥ b)", "relative_intensity": 0, "raman_active": false, "kinetic_energy": "O 75%, F 22%", "motion": "turns AsO₄ groups"}, {"frequency_cm-1": 107, "symmetry": "Bg", "relative_intensity": null, "raman_active": true, "kinetic_energy": "F 81%, O 18%"}, {"frequency_cm-1": 120, "symmetry": "Bg", "relative_intensity": null, "raman_active": true, "kinetic_energy": "O 53%, As 40%", "motion": "shifts AsO₄ groups"}, {"frequency_cm-1": 124, "symmetry": "Ag", "relative_intensity": null, "raman_active": true, "kinetic_energy": "Zr 52%, O 31%"}, {"frequency_cm-1": 146, "symmetry": "Bg", "relative_intensity": null, "raman_active": true, "kinetic_energy": "O 62%, Zr 31%", "motion": "turns AsO₄ groups"}, {"frequency_cm-1": 177, "symmetry": "Au (∥ b)", "relative_intensity": 0, "raman_active": false, "kinetic_energy": "O 59%, F 39%"}, {"frequency_cm-1": 186, "symmetry": "Ag", "relative_intensity": null, "raman_active": true, "kinetic_energy": "O 45%, Zr 28%, As 26%"}, {"frequency_cm-1": 187, "symmetry": "Bu (⊥ b)", "relative_intensity": 30, "raman_active": false, "kinetic_energy": "O 39%, F 32%, Zr 20%"}, {"frequency_cm-1": 190, "symmetry": "Ag", "relative_intensity": null, "raman_active": true, "kinetic_energy": "Zr 31%, As 30%, O 29%"}, {"frequency_cm-1": 196, "symmetry": "Bg", "relative_intensity": null, "raman_active": true, "kinetic_energy": "O 72%", "motion": "turns AsO₄ groups"}, {"frequency_cm-1": 220, "symmetry": "Au (∥ b)", "relative_intensity": 46, "raman_active": false, "kinetic_energy": "O 44%, Zr 42%"}, {"frequency_cm-1": 227, "symmetry": "Bu (⊥ b)", "relative_intensity": 47, "raman_active": false, "kinetic_energy": "Zr 47%, O 35%"}, {"frequency_cm-1": 243, "symmetry": "Ag", "relative_intensity": null, "raman_active": true, "kinetic_energy": "As 36%, Zr 32%, O 32%"}, {"frequency_cm-1": 282, "symmetry": "Bu (⊥ b)", "relative_intensity": 3, "raman_active": false, "kinetic_energy": "O 50%, Zr 23%, As 19%"}, {"frequency_cm-1": 298, "symmetry": "Ag", "relative_intensity": null, "raman_active": true, "kinetic_energy": "O 54%, F 22%"}, {"frequency_cm-1": 300, "symmetry": "Au (∥ b)", "relative_intensity": 0, "raman_active": false, "kinetic_energy": "O 40%, As 38%, Zr 16%"}, {"frequency_cm-1": 305, "symmetry": "Bg", "relative_intensity": null, "raman_active": true, "kinetic_energy": "O 87%", "motion": "bends AsO₄ groups"}, {"frequency_cm-1": 312, "symmetry": "Bu (⊥ b)", "relative_intensity": 15, "raman_active": false, "kinetic_energy": "O 69%, As 15%"}, {"frequency_cm-1": 323, "symmetry": "Bg", "relative_intensity": null, "raman_active": true, "kinetic_energy": "O 47%, Zr 40%", "motion": "stretches Zr–O"}, {"frequency_cm-1": 324, "symmetry": "Au (∥ b)", "relative_intensity": 19, "raman_active": false, "kinetic_energy": "O 96%", "motion": "turns AsO₄ groups"}, {"frequency_cm-1": 328, "symmetry": "Bu (⊥ b)", "relative_intensity": 21, "raman_active": false, "kinetic_energy": "O 47%, F 38%"}, {"frequency_cm-1": 330, "symmetry": "Ag", "relative_intensity": null, "raman_active": true, "kinetic_energy": "O 39%, F 32%, Zr 21%"}, {"frequency_cm-1": 372, "symmetry": "Au (∥ b)", "relative_intensity": 3, "raman_active": false, "kinetic_energy": "O 75%", "motion": "bends AsO₄ groups"}, {"frequency_cm-1": 405, "symmetry": "Bu (⊥ b)", "relative_intensity": 17, "raman_active": false, "kinetic_energy": "O 46%, As 32%, F 20%", "motion": "bends AsO₄ groups"}, {"frequency_cm-1": 409, "symmetry": "Ag", "relative_intensity": null, "raman_active": true, "kinetic_energy": "O 64%, F 25%", "motion": "bends AsO₄ groups"}, {"frequency_cm-1": 409, "symmetry": "Bg", "relative_intensity": null, "raman_active": true, "kinetic_energy": "O 73%, As 20%", "motion": "bends AsO₄ groups"}, {"frequency_cm-1": 424, "symmetry": "Ag", "relative_intensity": null, "raman_active": true, "kinetic_energy": "O 58%, As 24%", "motion": "bends AsO₄ groups"}, {"frequency_cm-1": 433, "symmetry": "Bu (⊥ b)", "relative_intensity": 14, "raman_active": false, "kinetic_energy": "F 53%, O 29%", "motion": "stretches Zr–F"}, {"frequency_cm-1": 495, "symmetry": "Ag", "relative_intensity": null, "raman_active": true, "kinetic_energy": "F 83%", "motion": "stretches Zr–F"}, {"frequency_cm-1": 504, "symmetry": "Bu (⊥ b)", "relative_intensity": 30, "raman_active": false, "kinetic_energy": "O 64%, As 21%", "motion": "bends AsO₄ groups"}, {"frequency_cm-1": 510, "symmetry": "Ag", "relative_intensity": null, "raman_active": true, "kinetic_energy": "O 68%, As 18%", "motion": "bends AsO₄ groups"}, {"frequency_cm-1": 735, "symmetry": "Au (∥ b)", "relative_intensity": 100, "raman_active": false, "kinetic_energy": "O 86%", "motion": "stretches As–O antisymmetrically"}, {"frequency_cm-1": 805, "symmetry": "Bg", "relative_intensity": null, "raman_active": true, "kinetic_energy": "O 88%", "motion": "stretches As–O antisymmetrically"}, {"frequency_cm-1": 842, "symmetry": "Bu (⊥ b)", "relative_intensity": 70, "raman_active": false, "kinetic_energy": "O 88%", "motion": "stretches As–O antisymmetrically"}, {"frequency_cm-1": 876, "symmetry": "Ag", "relative_intensity": null, "raman_active": true, "kinetic_energy": "O 87%", "motion": "stretches As–O antisymmetrically"}, {"frequency_cm-1": 894, "symmetry": "Ag", "relative_intensity": null, "raman_active": true, "kinetic_energy": "O 82%, As 18%", "motion": "stretches As–O antisymmetrically"}, {"frequency_cm-1": 923, "symmetry": "Bu (⊥ b)", "relative_intensity": 38, "raman_active": false, "kinetic_energy": "O 93%", "motion": "stretches As–O"}, {"frequency_cm-1": 955, "symmetry": "Ag", "relative_intensity": null, "raman_active": true, "kinetic_energy": "O 99%", "motion": "stretches As–O symmetrically"}, {"frequency_cm-1": 955, "symmetry": "Bu (⊥ b)", "relative_intensity": 63, "raman_active": false, "kinetic_energy": "O 88%", "motion": "stretches As–O"}]}, "structure": {"cell": {"a": 8.833, "b": 6.705, "c": 6.443, "beta": 107.53}, "sites": [["Zr", "4i", 0.2155, 0, 0.1188], ["As", "4i", 0.3501, 0, 0.7072], ["O", "4i", 0.231, 0, 0.4547], ["O", "4i", 0.4574, 0, 0.2646], ["O", "8j", 0.1956, 0.3145, 0.1406], ["F", "4i", 0.0247, 0, 0.8334]], "relaxed_in": "r²SCAN", "starting_structure": "a calculated one from the Alexandria database"}, "ground_state": {"method": "r²SCAN", "program": "dft", "energy_above_hull_meV_per_atom": 0, "magnetic_order": "none"}, "notes_on_the_results": {"notes": ["The Born charges, as means over directions and each element's atoms, are 5.58 for Zr, 4.13 for As, −2.08 for O and −1.37 for F. A line's dipole needn't follow from the mean Born charges, since their principal values run from −3.94 to −1.00 for O and from −2.48 to −0.76 for F."]}, "run_times": {"this_property": ["r²SCAN DFPT Γ-point phonons, permittivity and Born charges with their ground state (14 atoms, 48 k-points, further k-points of its own for the field's response): 24 s on 16 vCPUs (AMD EPYC)."]}}